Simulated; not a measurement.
{"formula": "Ba3In2As4", "space_group": "C2/c", "property": "band gap", "method": {"name": "HSE06, without phonons or spin–orbit coupling, but for the values that name the coupling", "program": "dft", "known_error": "In our tests on 150 semiconductors to which it gave 1 to 4 eV, HSE06 missed the measured gap by 0.3 eV on average, and was up to about 1 eV too narrow in ionic ones."}, "values": {"band_gap_eV": 1.39, "gap_type": "direct", "valence_top_at": "Γ", "conduction_bottom_at": "Γ", "least_direct_gap_eV": 1.39, "band_gap_with_spin_orbit_eV": 1.35}, "structure": {"cell": {"a": 14.335, "b": 11.154, "c": 7.217, "beta": 90.31}, "sites": [["Ba", "4e", 0, 0.0982, 0.25], ["Ba", "8f", 0.1232, 0.3716, 0.9581], ["In", "8f", 0.204, 0.1231, 0.5835], ["As", "8f", 0.114, 0.3266, 0.472], ["As", "8f", 0.1568, 0.0874, 0.9343]], "relaxed_in": "r²SCAN+rVV10", "starting_structure": "a calculated one from the Open Quantum Materials Database"}, "ground_state": {"method": "r²SCAN+rVV10", "program": "dft", "energy_above_hull_meV_per_atom": 0, "band_gap_eV": 1.15, "magnetic_order": "none"}, "notes_on_the_results": {"notes": ["The gap with spin–orbit coupling is HSE06's, less the 0.04 eV that the coupling takes from the gap in r²SCAN on this structure."]}, "run_times": {"this_property": ["HSE06 single point with band energies (18 atoms, 36 k-points, bands at 5 k-points): 59 s on 32 vCPUs (AMD EPYC).", "r²SCAN single point (18 atoms, 16 k-points): 18 s on 4 vCPUs (AMD EPYC).", "r²SCAN single point (18 atoms, 64 k-points): 11 s on 16 vCPUs (AMD EPYC).", "r²SCAN single point with band energies (18 atoms, 16 k-points, bands at 58 k-points): 24 s on 16 vCPUs (AMD EPYC).", "r²SCAN single point with band energies (18 atoms, 16 k-points, bands at 5 k-points): 15 s on 4 vCPUs (AMD EPYC).", "r²SCAN+SOC single point with band energies (18 atoms, 16 k-points, with a search for the band edges over many further k-points): 29 s on 16 vCPUs (AMD EPYC).", "Together these used 51 vCPU-minutes.", "Of these, the runs added for a study of the band edges with spin–orbit coupling (methods run: r²SCAN, r²SCAN+SOC) used 19 vCPU-minutes.", "A calculation may also rest on runs that weren't added for it."]}}